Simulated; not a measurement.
{"formula": "KLi2AsBr6", "space_group": "R-3", "property": "spin–orbit splittings at the band edges", "method": {"name": "r²SCAN with spin–orbit coupling", "program": "dft", "known_error": "In our tests on 11 semiconductors with no atom heavier than tellurium, r²SCAN's split-off energies were typically 5% under the measured ones (in Carrier and Wei, arXiv:cond-mat/0403409), while its gaps are usually too narrow, and its spin splittings have had only one test against measurement (Sakano et al., arXiv:1205.3005)."}, "notes": ["The bands, and so the gap, were made self-consistent with spin–orbit coupling, with no atom moved.", "The crystal has an inversion, which with time reversal keeps every level twofold, so no band's spins are split.", "Coordinates of k are in the reciprocal axes of the conventional cell.", "The remaining notes are on the crystal's structure and ground state.", "The gap of a halide in r²SCAN+rVV10 is typically 25 to 35% too narrow, by our tests."], "structure": {"cell": {"a": 6.704, "c": 22.971}, "sites": [["K", "3a", 0, 0, 0], ["Li", "6c", 0, 0, 0.1691], ["As", "3b", 0, 0, 0.5], ["Br", "18f", 0.0052, 0.3278, 0.4341]], "relaxed_in": "r²SCAN+rVV10", "starting_structure": "a calculated one from the Alexandria database"}, "values": {"r²SCAN_gap_without_the_coupling_eV": 3.46, "r²SCAN_gap_with_the_coupling_eV": 3.37, "valence_top_at": "near k = (0.22, 0.06, 0.5)", "conduction_bottom_at": "zone-boundary point k = (0, 0, 1.5)", "valence_spin_splitting_meV": 0, "valence_spin_splitting_coefficient_α_eV_Å": 0, "conduction_spin_splitting_meV": 0, "conduction_spin_splitting_coefficient_α_eV_Å": 0}, "ground_state": {"method": "r²SCAN+rVV10", "program": "dft", "energy_above_hull_meV_per_atom": 33, "magnetic_order": "none"}, "notes_on_the_results": {"notes": ["Without the coupling, the conduction edge at the zone-boundary point k = (0, 0, 1.5) has three levels within 132 meV. With it, the second pair of levels there lies 161 meV higher than the first, and the third 261 meV higher. The closest fit to one threefold level has a split-off energy of 179 meV. That doesn't count as a value, since the fit misses one of the levels by 19 meV.", "Without the coupling, the valence edge isn't a threefold level that lies clear of the other bands, so it gets no split-off energy."]}, "run_times": {"this_property": ["r²SCAN single point, 2 runs (10 atoms): 4 s (36 k-points) and 14 s (196 k-points) on 4 vCPUs (Intel Xeon).", "r²SCAN single point with band energies, 3 runs (10 atoms, 36 k-points): from 12 s (bands at 33 k-points) to 19 s (bands at 51 k-points) on 4 vCPUs (Intel Xeon), summing to 44 s.", "r²SCAN+SOC single point with band energies (10 atoms, 36 k-points, with a search for the band edges over many further k-points): 9 s on 16 vCPUs (Intel Xeon).", "Together these used 6.5 vCPU-minutes."]}}